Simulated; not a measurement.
{"formula": "K3Tl2PaSe6", "space_group": "C2/m", "property": "orbital make-up of the electronic states", "method": {"name": "r²SCAN+rVV10, with Löwdin's projections of the states", "program": "our DFT code", "known_error": "In our tests on 61 crystals, our DFT code and VASP agreed within 0.05 eV on a centre and 1 point on a share nine times in ten, but another choice of orbitals often changes a share by 10 to 60% of itself, and typically moves a centre by 0.1 eV, or by 0.3 for an early metal's d and 0.7 for a metal's p."}, "notes": ["Our DFT code projects the states on free atoms' orbitals, made orthogonal by Löwdin's method, and our own script averages over energy, so counts and shares are approximate.", "A shell's centre is the mean energy of the middle 80% of its filled states, over all its element's atoms, and its marks are the means around their 10% and 90% points. Its count includes its share of the bonds, so a formally empty shell has one too.", "Energies are from the Fermi level, and states are counted down to −12 eV, or −17 for K 3p, Tl 6s, Tl 6p, Pa 6d and Se 4p. A shell may have gaps between its marks, so its centre is a mean and needn't be a level. Weight in a distant band can pull a mark far out, and the centre too.", "In reality the 5f states of Pa are much changed by spin–orbit coupling and by correlation, which are left out, so their figures are only a rough guide.", "Densities of states are of both spins, and are converged to about 5%, except beside narrow peaks and in dips. Those at the Fermi level are averaged over about 0.1 eV, so beside a steep edge they take in its tail.", "The empty d shell of K isn't projected on, though those of Ca, Sr and Ba are. So the other atoms' figures take in part of that weight, and can read up to about a fifth higher than they would beside one of those three.", "The rest of the states lies in shells that aren't named, such as most elements' outer s, or in no orbital, as between the atoms. Most metals' empty p shells aren't projected on, so their neighbours' counts and shares take in part of that weight.", "The d shell of Pa is wide enough to take in part of the neighbours' states, so its weight in the filled states and at the Fermi level can be too high.", "These states are calculated without spin–orbit coupling, which would split Se 4p and Tl 6p.", "The remaining notes are on the crystal's structure and ground state.", "Few compounds of Pa have been made, so a missing competing phase is likelier than usual."], "values": {"filled_shells": {"K 3p": {"electrons_per_atom": 6.0, "centre_eV": -13.75, "lower_mark_eV": -13.9, "upper_mark_eV": -13.5}, "Tl 6s": {"electrons_per_atom": 1.6, "centre_eV": -4.8, "lower_mark_eV": -6.6, "upper_mark_eV": -0.2}, "Tl 6p": {"electrons_per_atom": 1.3, "centre_eV": null, "lower_mark_eV": null, "upper_mark_eV": -1.7}, "Pa 6d": {"electrons_per_atom": 2.8, "centre_eV": null, "lower_mark_eV": null, "upper_mark_eV": -0.9}, "Pa 5f": {"electrons_per_atom": 1.6, "centre_eV": -1.48, "lower_mark_eV": -2.3, "upper_mark_eV": -0.7}, "Se 4p": {"electrons_per_atom": 4.6, "centre_eV": -1.99, "lower_mark_eV": -3.7, "upper_mark_eV": -0.9}}, "states_at_the_fermi_level_per_eV_per_atom": 0.24, "mean_states_per_eV_per_atom_in_ranges_from_the_fermi_level": {"−1.5 to 0 eV": 0.7, "−0.3 to 0 eV": 0.36, "0 to 0.3 eV": 0.4, "0 to 1.5 eV": 0.43}, "shares_at_the_fermi_level_percent": {"Se 4p": 43, "Tl 6s": 30, "Pa 5f": 12, "Pa 6d": 10, "Tl 6p": 1, "the rest": 4}, "states_at_the_fermi_level_per_eV_per_atom_of_its_element": {"Tl 6s": 0.44, "Tl 6p": 0.015, "Pa 6d": 0.28, "Pa 5f": 0.34, "Se 4p": 0.21}}, "structure": {"cell": {"a": 7.436, "b": 12.853, "c": 7.92, "beta": 108.08}, "sites": [["K", "2a", 0, 0, 0], ["K", "4g", 0, 0.3232, 0], ["Tl", "4h", 0, 0.1645, 0.5], ["Pa", "2d", 0, 0.5, 0.5], ["Se", "4i", 0.2665, 0, 0.7164], ["Se", "8j", 0.2245, 0.3458, 0.712]], "relaxed_in": "r²SCAN+rVV10", "starting_structure": "a calculated one from the Alexandria database"}, "ground_state": {"method": "r²SCAN+rVV10", "program": "our DFT code", "energy_above_hull_meV_per_atom": 50, "magnetic_order": "none"}, "notes_on_the_results": {"notes": ["Part of Tl 6p lies far down, among the s bands, which pull its lower mark down to −12.3 eV, and can pull its centre too, which comes out at −4.47 eV, so neither is given as a value.", "Part of Pa 6d lies far down, among the s bands, which pull its lower mark down to −12.4 eV, and can pull its centre too, which comes out at −4.00 eV, so neither is given as a value.", "Within 1.5 eV of the Fermi level the density of states, per eV and atom and averaged over about 0.1 eV, is highest (2.01) at the upper end of that range. Unaveraged, it is under 0.002, as in a gap or a very light band, from about +0.44 to +1.14 eV."]}, "run_times": {"this_property": ["Our DFT code, r²SCAN+rVV10 single point with density of states (12 atoms, 180 k-points, 1,089-point k-mesh for the density of states): 1.7 min on 16 vCPUs (Intel Xeon)."]}}